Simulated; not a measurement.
{"formula": "FeS2", "space_group": "Pa-3", "property": "large polarons", "method": {"name": "r²SCAN, by Fröhlich's model and Feynman's solution of it, from the band masses, the Born charges and the vibrations at Γ", "program": "dft", "known_error": "In our tests on six simple semiconductors and halides, the electrons' coupling lay within 20% of the value that follows from measurements in five (listed by Devreese, arXiv:cond-mat/0004497) and was half of it in CuCl (whose measured phonon we took from memory), and holes, edges of d or f bands and compounds of Pb, Bi or Po weren't tested."}, "notes": ["Masses are in electron masses, at the polar phonons' energy from each band edge, and α is the Fröhlich coupling. The model leaves out short-range forces, which can trap a carrier whatever its α.", "Here k is in the reciprocal vectors of the cell that is given.", "The remaining notes are on the crystal's structure and ground state.", "A real form can lie above another if it is made at high pressure or temperature. DFT can also misrank two forms, as r²SCAN puts rutile above anatase, and hcp Co above bcc."], "caution": "Some of these results are doubtful; see the notes after them.", "values": {"electron_frohlich_coupling": 0.128, "electron_polaron_binding_meV": 6.8, "electron_polaron_mass_m_e": 0.46, "hole_frohlich_coupling": null, "hole_polaron_binding_meV": null, "hole_polaron_mass_m_e": null, "mean_longitudinal_polar_phonon_meV": 53}, "structure": {"cell": {"a": 5.403}, "sites": [["Fe", "4a", 0, 0, 0], ["S", "8c", 0.385, 0.385, 0.385]], "relaxed_in": "r²SCAN", "starting_structure": "a measured one from the Crystallography Open Database"}, "ground_state": {"method": "r²SCAN", "program": "dft", "energy_above_hull_meV_per_atom": 11, "magnetic_order": "none"}, "notes_on_the_results": {"notes": ["ε∞ is 15.08 and ε₀ is 18.4, and 1/ε∞ − 1/ε₀, as a mean over directions, is 0.0121. The longitudinal polar modes that screen most lie at about 55 meV.", "Electrons, at Γ: the conductivity mass is 0.45, and α uses ⟨√m⟩² = 0.44. Summed over the polar modes, α is 0.13, and with a mean phonon of 53 meV the length √(ħ/2mω) is 12.7 Å. The polaron is bound by 6.8 meV, and its mass is 0.46.", "Holes, at a point near k = (0.45, 0, 0): the conductivity mass is 8.5, and α uses ⟨√m⟩² = 7.7, over 2 bands. Summed over the polar modes, α is 0.54, and with a mean phonon of 53 meV the length √(ħ/2mω) is 3.0 Å. The polaron is bound by 28.9 meV, and its mass is 9.4. By direction and band, the masses run from about 2.5 to 20 or more, so one mass stands for them only roughly. So heavy a carrier, with so short a length, may really be a small polaron, which this model doesn't describe. The conductivity mass and the polaron's mass are unsure, since they depend on how the band is interpolated and averaged between the calculated directions. None of these numbers for the holes counts as a value, since in some directions their band turns back short of the energy at which its mass is fitted, so that the fitted masses jump from one direction to the next, and since in r²SCAN another valley at a point near k = (0.2, 0.2, 0.2), or a flat stretch of the band, lies within 0.05 eV of their edge, and the model leaves that out.", "Each band within 0.12 eV of an edge is calculated out to 0.4 Å⁻¹ from it, and interpolated smoothly between the calculated directions. The conductivity mass is from the carriers' mean squared speed in those bands, by Boltzmann's weights. Their kT is set to two fifths of the phonons' energy, so that a parabolic band's current would be carried at that energy.", "For the coupling and the range of masses, a band is taken as a parabola in each direction, which understates α and the polaron's mass where it flattens further out. Where it doesn't reach the phonons' energy, the parabola is fitted where it comes nearest to that, and is rough. In the coupling, a split-off band counts by its Boltzmann factor at 300 K, or is left out if it's over 0.04 eV away and flat in some direction. A polaron's mass is the conductivity mass times the factor that Feynman's whole solution gives for the ellipsoid that best fits its band.", "With so narrow a calculated gap, ε∞ and a light band's mass can be far off, and the polarons' values with them.", "The remaining notes are on the crystal's structure and ground state.", "The crystal lies 11 meV per atom above another structure of this formula, a measured one (COD 9013067) in space group Pnnm.", "At its size, the gap in r²SCAN is typically 20 to 40% too narrow, by our tests, and can be under half the real one."]}, "run_times": {"this_property": ["r²SCAN DFPT Γ-point phonons, permittivity and Born charges with their ground state (12 atoms, 128 k-points, further k-points of its own for the field's response): 2.2 min on 4 vCPUs (Intel Xeon Platinum 8259CL).", "r²SCAN single point with band energies, 6 runs (12 atoms, 128 k-points): from 7 s (bands at 1 k-point) to 15 s (bands at 99 k-points) on 4 vCPUs (AMD EPYC), summing to 56 s.", "Together these used 12 vCPU-minutes."]}}